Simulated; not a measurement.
{"material": "amorphous SiO₂/largely crystalline HfO₂ with an oxide layer of 75% Al and 25% W", "family": "dipole layers between amorphous silica and largely crystalline hafnia", "design": {"dopant": "W", "codopant": "Al", "share": 75}, "added_cations_1e14_per_cm2": {"Al": 5.44, "W": 1.81}, "method": "Learned potentials made this structure. NEP89 quenched the two films, and PET-MAD relaxed them, and then, with every mass set to 25 u, melted the middle of the stack at 5000 K, held it at 3200 K for 4.5 ps, cooled it to 1400 K in 9 ps and then to 100 K, and relaxed it. r²SCAN at 500 eV (PAW, Γ point, dipole correction) then relaxed it for up to 12 steps, towards 0.12 eV/Å. Atoms tagged 0 stayed where the potentials put them, and those tagged 2 moved as one body. The undoped stacks' and crystalline oxides' values were calculated beforehand in the DFT code, with the same PAW files. A threshold shift is the vacuum step of a blank, which is the same stack with a layer of HfO₂, less this stack's.", "check_against_measurements": "This method missed its check: for six elements, differences between mean shifts were 0.32 V off, where 0.25 was allowed and predicting no change gives 0.44. That supports a large change's direction, and not its size. The other quantities are unchecked. Measured with Al alone, in other stacks: +40 mV for each 10¹⁴/cm² (Suarez-Segovia et al., IEEE Electron Device Letters), and +0.12 V for 0.56 nm of its oxide (Zheng et al., IEEE Transactions on Electron Devices, 2022). No measured shift was compared for W.", "limits": "There is no silicon channel, gate metal or fixed charge, and the layer was put at the interface by hand. The potentials have no explicit long-range electrostatics. PET-MAD's energies favour large dipoles more than r²SCAN's do, so it probably exaggerates differences between layers. The slab's free faces can set its gap. The melt's height is fixed by an assumed volume for each oxide, which the added thickness mostly repeats.", "note": "This is one small glass. Its step scatters from glass to glass by 0.6 to 1.2 V, depending on the layer, so only the mean of many is a prediction. A state's shares are as the DFT code divides it among the atoms, and another division would give other shares.", "zero_of_the_shifts": "The blank only adds HfO₂ to HfO₂, which should shift nothing, yet its vacuum step lies 0.26 ± 0.05 V from that of the stack with no layer, for an unknown cause. So the zero of these shifts is unsure by about that much, and those from the blank were mostly more negative than the measured ones.", "threshold_shift_of_all_cells_V": {"mean": 0.065, "standard_error": 0.077, "cells": 125, "mean_from_the_stack_with_no_layer": 0.329}, "r2SCAN": {"vacuum_step_hafnia_less_silica_eV": -2.381, "slab_gap_eV": 2.941, "highest_filled_state_shares": {"O": 0.96, "Si": 0.02, "Hf": 0.01, "Al": 0.02, "W": 0.0}, "lowest_empty_state_shares": {"O": 0.39, "Si": 0.01, "Hf": 0.07, "Al": 0.0, "W": 0.52}, "threshold_shift_V": 0.792, "largest_force_left_eV_per_angstrom": 0.109, "dopants": {"Al": {"effective_coordination_number": 4.05, "oxygen_bond_angstrom": 1.78, "share_of_its_oxygens_on_Si": 0.48, "share_of_its_oxygens_on_Hf": 0.62}, "W": {"effective_coordination_number": 4.64, "oxygen_bond_angstrom": 1.847, "share_of_its_oxygens_on_Si": 0.3, "share_of_its_oxygens_on_Hf": 0.6}}, "Si_O_Si_bridges": 40, "oxygens_on_one_Si": 16, "O_O_bonds": 0}, "structure_from_the_learned_potentials": {"cell_angstrom": [10.5, 10.5, 29.0], "elements": "O Si O O Si O O O O O O O Si Si O O Si Si O O Si O O O O O O Si Si O Si Si O Si Si Si O Si O O O Si Si O O O O O Si Si O O Si Si O O O O O O Si O O O O Si O O O O Si O O O O Hf O O Hf O O O O O O O Hf O O O O O O Hf O O O O Hf O O O Hf Hf O O Hf Hf O O O O O O O O Hf O Hf O Hf Hf O Hf O Hf O Hf O Hf Hf O Hf O O Hf O Hf Hf O O Hf O Hf O O Al O O O Al O O Al O O O O O Al W O O W Al O Al", "tags": "11101010001001110000010010011111101100010101111100010010000101001011001012222211221111222121212211221211112221111112122212222121211121212221121111111111111111111111111", "positions_angstrom": [[2.668, 2.936, 9.851], [1.742, 6.672, 11.099], [10.02, 0.968, 10.799], [10.174, 3.996, 5.221], [5.436, 10.48, 14.082], [6.128, 1.006, 5.699], [5.532, 1.352, 10.171], [4.032, 7.667, 8.323], [0.287, 7.834, 7.537], [8.171, 8.088, 7.887], [5.048, 0.14, 12.523], [9.475, 1.37, 5.613], [5.433, 10.312, 6.594], [3.378, 4.354, 9.547], [9.659, 9.046, 9.855], [5.684, 7.886, 11.867], [9.619, 8.668, 8.287], [2.504, 10.096, 6.855], [2.319, 4.42, 5.6], [2.261, 8.677, 6.053], [0.765, 8.012, 5.993], [7.253, 7.135, 10.037], [1.303, 0.606, 6.482], [10.314, 9.224, 5.382], [0.154, 6.49, 11.317], [5.412, 8.695, 6.276], [7.575, 3.194, 5.523], [2.553, 2.332, 11.349], [4.513, 0.347, 11.007], [4.836, 4.461, 10.231], [8.111, 7.167, 17.126], [8.875, 10.431, 10.329], [10.058, 3.741, 9.798], [4.936, 7.294, 7.018], [8.031, 3.656, 13.154], [10.113, 2.612, 11.03], [6.409, 2.52, 7.826], [6.594, 1.3, 8.887], [6.242, 6.45, 7.466], [2.945, 0.766, 11.13], [8.523, 5.543, 8.445], [7.186, 8.099, 11.347], [10.264, 0.127, 6.266], [8.061, 1.007, 9.401], [1.037, 2.696, 11.817], [3.748, 9.823, 17.985], [8.667, 5.103, 13.24], [8.21, 7.359, 15.583], [9.132, 2.937, 5.93], [0.816, 5.0, 5.854], [6.099, 10.469, 8.076], [2.156, 8.009, 10.246], [6.217, 2.586, 6.2], [9.75, 4.507, 8.319], [2.388, 5.485, 10.189], [9.269, 3.171, 7.534], [0.504, 5.069, 7.452], [4.152, 6.164, 6.142], [0.719, 6.55, 5.289], [4.428, 9.43, 10.221], [3.755, 4.588, 6.372], [3.7, 2.891, 12.32], [2.544, 9.824, 8.447], [3.454, 4.271, 7.936], [2.468, 6.881, 12.563], [7.463, 6.754, 8.458], [6.466, 3.613, 12.796], [8.879, 2.825, 12.057], [3.888, 0.28, 6.452], [4.923, 3.544, 5.874], [3.282, 8.703, 9.342], [9.679, 10.195, 7.729], [1.585, 1.127, 19.415], [2.854, 2.575, 21.759], [0.128, 2.567, 21.953], [4.258, 7.816, 22.249], [2.886, 0.818, 23.71], [8.138, 0.819, 23.71], [0.343, 4.585, 18.399], [6.718, 0.598, 19.476], [0.122, 6.063, 21.958], [8.132, 4.318, 23.724], [4.518, 2.618, 18.21], [1.162, 6.577, 18.998], [3.265, 8.137, 14.688], [6.069, 9.01, 14.259], [9.505, 4.314, 22.249], [2.882, 4.315, 23.719], [0.447, 0.812, 23.768], [5.761, 6.53, 14.588], [2.845, 6.061, 21.762], [1.47, 10.155, 14.031], [8.095, 6.061, 21.763], [7.792, 6.083, 19.721], [8.105, 2.577, 21.763], [0.129, 9.562, 21.95], [9.888, 2.724, 18.267], [3.581, 7.875, 20.057], [1.596, 2.566, 23.341], [8.135, 7.814, 23.714], [1.576, 4.3, 19.935], [5.693, 7.821, 23.779], [1.661, 6.768, 15.014], [0.161, 0.771, 18.094], [9.003, 0.888, 16.442], [9.294, 4.434, 20.018], [4.258, 4.318, 22.248], [6.847, 2.569, 23.346], [5.374, 9.566, 21.957], [8.183, 2.976, 14.712], [9.237, 0.728, 19.832], [0.715, 9.323, 18.776], [6.713, 7.776, 19.964], [4.122, 4.351, 20.175], [8.435, 8.615, 17.889], [0.443, 7.815, 23.774], [5.64, 4.354, 17.815], [5.698, 0.818, 23.771], [9.51, 7.812, 22.246], [5.691, 4.318, 23.777], [7.785, 9.39, 19.714], [4.264, 0.819, 22.245], [2.883, 7.814, 23.716], [6.842, 6.067, 23.349], [5.379, 2.57, 21.956], [8.23, 2.63, 19.488], [5.371, 6.069, 21.962], [2.639, 9.698, 19.603], [2.852, 9.565, 21.76], [2.954, 6.008, 19.684], [4.376, 7.3, 13.167], [7.305, 2.804, 17.544], [1.595, 9.562, 23.341], [1.396, 8.371, 16.223], [8.104, 9.565, 21.761], [2.883, 2.742, 19.568], [0.441, 4.313, 23.775], [9.515, 0.814, 22.243], [6.845, 9.566, 23.343], [3.974, 0.813, 20.116], [9.319, 7.783, 20.157], [1.591, 6.062, 23.345], [6.827, 4.282, 19.55], [5.123, 0.718, 18.28], [3.838, 5.399, 17.842], [0.071, 6.904, 14.058], [10.389, 7.756, 18.726], [8.085, 7.565, 12.673], [9.328, 6.332, 17.985], [1.982, 3.331, 17.698], [4.941, 4.956, 14.615], [6.596, 1.09, 14.415], [3.211, 5.171, 15.142], [7.12, 7.602, 14.275], [5.578, 3.972, 15.901], [1.512, 0.495, 16.611], [7.67, 9.661, 11.175], [6.883, 6.221, 17.717], [4.539, 5.315, 12.918], [2.672, 4.614, 16.7], [7.539, 1.734, 15.95], [1.101, 5.44, 16.592], [6.335, 0.534, 16.741], [2.355, 9.808, 15.422], [5.005, 3.969, 11.89], [4.068, 0.122, 15.023], [9.597, 6.457, 12.714]]}, "structure_after_r2SCAN": {"cell_angstrom": [10.5, 10.5, 29.0], "elements": "O Si O O Si O O O O O O O Si Si O O Si Si O O Si O O O O O O Si Si O Si Si O Si Si Si O Si O O O Si Si O O O O O Si Si O O Si Si O O O O O O Si O O O O Si O O O O Si O O O O Hf O O Hf O O O O O O O Hf O O O O O O Hf O O O O Hf O O O Hf Hf O O Hf Hf O O O O O O O O Hf O Hf O Hf Hf O Hf O Hf O Hf O Hf Hf O Hf O O Hf O Hf Hf O O Hf O Hf O O Al O O O Al O O Al O O O O O Al W O O W Al O Al", "tags": "11101010001001110000010010011111101100010101111100010010000101001011001012222211221111222121212211221211112221111112122212222121211121212221121111111111111111111111111", "positions_angstrom": [[2.713, 2.936, 9.882], [1.905, 6.666, 11.11], [10.092, 1.03, 10.736], [10.174, 3.996, 5.221], [5.761, 10.662, 14.024], [6.128, 1.006, 5.699], [5.568, 1.412, 10.171], [4.032, 7.667, 8.323], [0.287, 7.834, 7.537], [8.171, 8.088, 7.887], [5.267, 0.281, 12.491], [9.475, 1.37, 5.613], [5.433, 10.312, 6.594], [3.483, 4.31, 9.536], [9.707, 9.072, 9.848], [5.842, 8.122, 11.854], [9.619, 8.668, 8.287], [2.504, 10.096, 6.855], [2.319, 4.42, 5.6], [2.261, 8.677, 6.053], [0.765, 8.012, 5.993], [7.28, 7.16, 10.031], [1.303, 0.606, 6.482], [10.314, 9.224, 5.382], [0.319, 6.473, 11.263], [5.412, 8.695, 6.276], [7.575, 3.194, 5.523], [2.604, 2.39, 11.403], [4.588, 0.398, 11.027], [4.99, 4.316, 10.116], [8.597, 7.44, 16.91], [8.948, 10.506, 10.245], [10.11, 3.786, 9.79], [4.936, 7.294, 7.018], [8.163, 3.749, 13.119], [10.163, 2.661, 11.0], [6.409, 2.52, 7.826], [6.594, 1.3, 8.887], [6.242, 6.45, 7.466], [3.034, 0.826, 11.253], [8.523, 5.543, 8.445], [7.324, 8.209, 11.271], [10.264, 0.127, 6.266], [8.097, 1.063, 9.34], [1.067, 2.747, 11.837], [4.292, 10.151, 17.811], [8.764, 5.204, 13.074], [8.56, 7.606, 15.371], [9.132, 2.937, 5.93], [0.816, 5.0, 5.854], [6.099, 10.469, 8.076], [2.279, 8.026, 10.304], [6.217, 2.586, 6.2], [9.75, 4.507, 8.319], [2.617, 5.496, 10.247], [9.269, 3.171, 7.534], [0.504, 5.069, 7.452], [4.152, 6.164, 6.142], [0.719, 6.55, 5.289], [4.463, 9.502, 10.21], [3.755, 4.588, 6.372], [3.75, 3.032, 12.336], [2.544, 9.824, 8.447], [3.454, 4.271, 7.936], [2.593, 6.886, 12.602], [7.463, 6.754, 8.458], [6.52, 3.771, 12.989], [8.858, 2.867, 11.964], [3.888, 0.28, 6.452], [4.923, 3.544, 5.874], [3.332, 8.739, 9.337], [9.679, 10.195, 7.729], [2.131, 1.463, 19.21], [3.431, 2.913, 21.515], [0.706, 2.905, 21.71], [4.835, 8.154, 22.005], [3.464, 1.156, 23.466], [8.715, 1.156, 23.467], [0.859, 4.883, 18.17], [7.271, 0.923, 19.332], [0.699, 6.401, 21.714], [8.709, 4.655, 23.481], [5.03, 2.907, 17.993], [1.661, 6.906, 18.71], [3.56, 8.358, 14.512], [6.457, 9.25, 14.25], [10.082, 4.652, 22.006], [3.459, 4.653, 23.476], [1.025, 1.15, 23.525], [6.103, 6.669, 14.341], [3.423, 6.399, 21.518], [1.825, 10.417, 13.822], [8.673, 6.399, 21.52], [8.367, 6.385, 19.487], [8.682, 2.915, 21.52], [0.706, 9.899, 21.706], [10.356, 3.042, 18.041], [4.114, 8.2, 19.827], [2.173, 2.904, 23.098], [8.712, 8.152, 23.471], [2.125, 4.642, 19.703], [6.271, 8.159, 23.535], [1.926, 6.948, 14.752], [0.695, 1.106, 17.892], [9.539, 1.068, 16.287], [9.849, 4.76, 19.815], [4.835, 4.656, 22.005], [7.424, 2.907, 23.102], [5.952, 9.904, 21.714], [8.542, 3.119, 14.626], [9.799, 1.048, 19.649], [1.247, 9.66, 18.573], [7.304, 8.12, 19.75], [4.695, 4.709, 19.901], [9.082, 8.871, 17.653], [1.021, 8.153, 23.53], [6.074, 4.699, 17.651], [6.275, 1.156, 23.528], [10.087, 8.15, 22.002], [6.268, 4.655, 23.534], [8.372, 9.71, 19.477], [4.841, 1.157, 22.002], [3.46, 8.152, 23.473], [7.419, 6.404, 23.106], [5.956, 2.908, 21.712], [8.738, 2.92, 19.282], [5.949, 6.407, 21.719], [3.167, 10.028, 19.383], [3.43, 9.903, 21.517], [3.446, 6.356, 19.422], [4.59, 7.354, 13.072], [7.719, 2.911, 17.36], [2.172, 9.9, 23.098], [1.645, 8.592, 15.984], [8.682, 9.903, 21.518], [3.419, 3.069, 19.324], [1.018, 4.651, 23.532], [10.092, 1.152, 22.0], [7.422, 9.904, 23.1], [4.529, 1.142, 19.902], [9.907, 8.097, 19.911], [2.168, 6.399, 23.102], [7.404, 4.574, 19.294], [5.677, 1.028, 18.106], [4.277, 5.721, 17.592], [0.23, 6.962, 13.976], [10.892, 8.106, 18.39], [8.299, 7.696, 12.531], [9.812, 6.573, 17.734], [2.496, 3.616, 17.478], [5.444, 5.014, 14.29], [6.884, 1.313, 14.353], [3.682, 5.415, 14.863], [7.394, 7.817, 14.135], [5.998, 4.283, 15.782], [1.972, 0.758, 16.413], [7.734, 9.777, 11.093], [7.351, 6.564, 17.564], [4.829, 5.464, 12.62], [3.168, 4.879, 16.42], [7.997, 1.812, 15.849], [1.559, 5.654, 16.348], [6.925, 0.511, 16.647], [2.681, 10.014, 15.219], [5.122, 3.971, 11.802], [4.409, 0.316, 14.968], [9.747, 6.544, 12.629]]}, "run_times": ["melt and quench of 2 cells with the learned potential PET-MAD, 64 runs (167 atoms): 2,477 to 5,431 s each on 4 vCPUs (AMD EPYC, Intel Xeon).", "r²SCAN relaxation, 128 runs (167 atoms): 90 to 1,024 s each on 16 vCPUs (AMD EPYC, Intel Xeon).", "HSE06 single point, 4 runs (167 atoms): 403 to 511 s each on 16 vCPUs (AMD EPYC)."]}